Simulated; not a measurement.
{"formula": "C6H4Cl2N2NiO", "space_group": "P2/c", "property": "band gap", "method": {"name": "HSE06, without phonons or spin–orbit coupling", "program": "dft", "known_error": "In our tests on 44 magnetic insulators of 3d metals, HSE06 missed the measured gap, mostly an edge of absorption, by 0.7 eV on average, and was usually too wide."}, "notes": ["Coordinates of k are in the reciprocal axes of the conventional cell.", "The remaining notes are on the crystal's structure and ground state.", "r²SCAN+rVV10 can choose the wrong magnetic order, or give one to a crystal that really has none."], "structure": {"cell": {"a": 3.496, "b": 8.856, "c": 11.833, "beta": 95.26}, "sites": [["Ni", "2a", 0, 0, 0], ["C", "4g", 0.0283, 0.249, 0.1908], ["C", "4g", 0.0378, 0.4847, 0.6917], ["C", "4g", 0.0674, 0.3854, 0.131], ["O", "2e", 0, 0.02, 0.25], ["N", "4g", 0.0391, 0.1066, 0.157], ["H", "4g", 0.072, 0.3763, 0.6514], ["H", "4g", 0.1258, 0.3835, 0.043], ["Cl", "4g", 0.4848, 0.1646, 0.9375]], "relaxed_in": "r²SCAN+rVV10", "starting_structure": "a measured one from the Crystallography Open Database"}, "values": {"band_gap_eV": 2.46, "gap_type": "indirect", "valence_top_at": "zone-boundary point k = (0, 0.5, 0)", "conduction_bottom_at": "zone-boundary point k = (0.5, 0, 0)", "least_direct_gap_eV": 2.83, "least_direct_gap_at": "zone-boundary point k = (0.5, 0.5, 0)"}, "ground_state": {"method": "r²SCAN+rVV10", "program": "dft", "energy_above_hull_meV_per_atom": 385, "band_gap_eV": 1.43, "magnetic_order": "antiferromagnetic"}, "run_times": {"this_property": ["HSE06 single point with band energies (32 atoms, 24 k-points, bands at 5 k-points, spin-polarised): 67 s on 16 vCPUs (AMD EPYC)."]}}